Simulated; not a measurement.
{"formula": "InS", "space_group": "P6_3/mmc", "property": "refractive index and optical absorption", "method": {"name": "r²SCAN+rVV10 by independent particles, moved to HSE06's gap, without excitons, local fields, phonons or spin–orbit coupling", "program": "dft", "known_error": "In our tests on 54 crystals with direct gaps over 1.2 eV, it missed the refractive index measured below the gap by 3% on average, while Abbe numbers were about a quarter too high, and absorption near the edge was often only half the measured."}, "notes": ["Local fields would lower the index and the absorption most for light polarised perpendicular to its layers. In our tests on four layered semiconductors, that index less the one within the layers was 0.2 to 0.6 too high, so a large birefringence may be half the real one, and a small one many times too small or of the wrong sign.", "The onsets share the error of HSE06's gap. In our tests on 150 semiconductors to which it gave 1 to 4 eV, HSE06 missed the measured gap by 0.3 eV on average, and was up to about 1 eV too narrow in ionic ones.", "The remaining notes are on the crystal's structure and ground state.", "The gap in r²SCAN+rVV10 is typically 20 to 30% too narrow, by our tests."], "caution": "Some of these results are doubtful; see the notes after them.", "values": {"refractive_index_at_long_wavelengths": 2.55, "electronic_permittivity": 6.52, "refractive_index_at_589_nm": 2.77, "refractive_index_at_589_nm_by_polarisation": {"across c": 2.69, "along c": 2.93}, "birefringence_at_long_wavelengths": 0.128, "birefringence_at_589_nm": 0.238, "abbe_number": null, "onset_of_direct_absorption_at_1_per_μm_eV": 1.77, "onset_above_band_gap_eV": 0.08, "onset_of_direct_absorption_at_10_per_μm_eV": 3.41, "direct_absorption_at_589_nm_per_μm": 2.1, "efficiency_of_an_ideal_solar_cell_0.5_μm_thick_by_direct_absorption_percent": 24.5}, "structure": {"cell": {"a": 3.869, "c": 16.309}, "sites": [["In", "4f", "1/3", "2/3", 0.1645], ["S", "4f", "1/3", "2/3", 0.5928]], "relaxed_in": "r²SCAN+rVV10", "starting_structure": "a guess, made by putting other elements into another crystal's structure, and relaxing or resizing it with learned potentials"}, "ground_state": {"method": "r²SCAN+rVV10", "program": "dft", "energy_above_hull_meV_per_atom": 13, "magnetic_order": "none"}, "notes_on_the_results": {"notes": ["Every transition is moved up by 0.45 eV, which makes the least direct gap 1.70 eV, as in HSE06. That is also its band gap.", "The transition across r²SCAN+rVV10's least direct gap, at Γ, is allowed: its Kane energy 2|p|²/m is 2.83 eV, as a mean over polarisations (0.00 across c and 8.5 along c).", "Some polarisation reaches 1 per μm at 1.71 eV, and at 3.06 eV all of them do, a spread of 1.36 eV. By axis, it is first reached at 3.06 eV across c and 1.71 eV along c.", "Up to 9 eV, the mean ε₂, smoothed, has peaks of 10 at 4.2 eV, 12 at 5.5 eV and 8.1 at 7.6 eV.", "Light of 589 nm lies above the direct gap, so the index there is the real part of a complex one, which we haven't tested and which can change fast with the wavelength. The mean index rises by 0.0903 from 656 to 486 nm, for an Abbe number of 19.6, which doesn't count, since the crystal absorbs at or near those wavelengths.", "Sunlight (AM1.5G) offers 22.6 mA/cm² above the band gap of 1.70 eV, of which a film 500 nm thick on a mirror, with no reflection at its front, absorbs 19.1. With only the radiative loss of a perfect absorber with that gap, a film's efficiency would be 24.5%.", "The remaining notes are on the crystal's structure and ground state.", "The crystal lies 13 meV per atom above another structure of this formula, a measured one (COD 1540925) in space group Pnnm."]}, "run_times": {"this_property": ["HSE06 single point with band energies (8 atoms, 98 k-points, bands at 1 k-point): 21 s on 16 vCPUs (AMD EPYC).", "r²SCAN+rVV10 single point with independent-particle optics, 2 runs (8 atoms, 98 k-points): 13 s (1 k-point for the optics, 13 empty bands) and 1.8 min (39 empty bands) on 4 vCPUs (AMD EPYC).", "Together these used 14 vCPU-minutes."]}}